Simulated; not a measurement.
{"formula": "GdWN3", "space_group": "P2_1/m", "property": "refractive index and optical absorption", "method": {"name": "r²SCAN by independent particles, moved to HSE06's gap, without excitons, local fields, phonons or spin–orbit coupling", "program": "dft", "known_error": "We have no test on magnets, and in our tests on 54 other crystals with direct gaps over 1.2 eV, it missed the refractive index measured below the gap by 3% on average."}, "notes": ["In a magnet one shift for all transitions is crude, and those within an ion's own shell, which colour many such crystals, are missing. If p, d or f levels of W form a band edge, spin–orbit coupling mixes them, which can brighten a weak or forbidden transition, though not one that parity forbids, and can shrink the spread between polarisations. r²SCAN misplaces the f levels of Gd, so the transitions from or to them are unreliable.", "The onsets share the error of HSE06's gap. In our tests on 150 semiconductors to which it gave 1 to 4 eV, HSE06 missed the measured gap by 0.3 eV on average, and was up to about 1 eV too narrow in ionic ones.", "The remaining notes are on the crystal's structure and ground state.", "The gap in r²SCAN is typically 20 to 30% too narrow, by our tests.", "r²SCAN can choose the wrong magnetic order, or give one to a crystal that really has none."], "caution": "The crystal's structure or ground state is in some doubt; see the notes after the results.", "values": {"refractive_index_at_long_wavelengths": 2.55, "electronic_permittivity": 6.52, "refractive_index_at_589_nm": 2.72, "refractive_index_at_589_nm_by_polarisation": {"at 48° from a": 2.66, "along b": 2.67, "at 28° from c": 2.82}, "birefringence_at_long_wavelengths": 0.13, "birefringence_at_589_nm": 0.162, "abbe_number": 11, "onset_of_direct_absorption_at_1_per_μm_eV": 2.88, "onset_above_band_gap_eV": 0.12, "onset_of_direct_absorption_at_10_per_μm_eV": 3.23, "direct_absorption_at_589_nm_per_μm": 0, "efficiency_of_an_ideal_solar_cell_0.5_μm_thick_by_direct_absorption_percent": 5.7}, "structure": {"cell": {"a": 5.642, "b": 3.718, "c": 8.023, "beta": 109.98}, "sites": [["Gd", "2e", 0.2248, 0.25, 0.183], ["W", "2e", 0.1557, 0.25, 0.6725], ["N", "2e", 0.0703, 0.25, 0.8762], ["N", "2e", 0.4917, 0.25, 0.7332], ["N", "2e", 0.9849, 0.25, 0.3905]], "relaxed_in": "r²SCAN", "starting_structure": "a calculated one from the Open Quantum Materials Database"}, "ground_state": {"method": "r²SCAN", "program": "dft", "energy_above_hull_meV_per_atom": 8, "magnetic_order": "antiferromagnetic"}, "notes_on_the_results": {"notes": ["Every transition is moved up by 0.72 eV, which makes the least direct gap 2.82 eV, as in HSE06. The band gap in HSE06 is 2.77 eV, and without phonons nothing is absorbed between the two.", "The transition across r²SCAN's least direct gap is weak: its Kane energy 2|p|²/m is 0.50 eV, as a mean over polarisations. The first transition at that point whose mean Kane energy is 1 eV or more lies 0.83 eV higher.", "Some polarisation reaches 1 per μm at 2.83 eV, and at 3.43 eV all of them do, a spread of 0.60 eV. The first polarisation lies along b and the last perpendicular to the bc plane, 90° apart.", "Up to 10 eV, the mean ε₂, smoothed by 0.1 eV, has a peak of 7.7 at 6.9 eV.", "Sunlight (AM1.5G) offers 3.4 mA/cm² above the band gap of 2.77 eV, of which a film 500 nm thick on a mirror, with no reflection at its front, absorbs 2.5 by direct transitions. With only the radiative loss of a perfect absorber with that gap, a film's efficiency would be 5.7%.", "The remaining notes are on the crystal's structure and ground state.", "The crystal lies 8 meV per atom above another structure of this formula, one built by analogy with a form of YWN₃, in space group C2/c."]}, "run_times": {"this_property": ["HSE06 single point with band energies (20 atoms, 24 k-points, bands at 7 k-points, spin-polarised): 99 s on 16 vCPUs (Intel Xeon).", "r²SCAN single point with independent-particle optics (20 atoms, 144 k-points, 72-point k-mesh for the optics, 228 bands, k·p interpolation between the k-points, spin-polarised): 2.7 min on 16 vCPUs (Intel Xeon).", "r²SCAN single point with independent-particle optics (20 atoms, 144 k-points, 1 k-point for the optics, 98 empty bands, spin-polarised): 90 s on 16 vCPUs (Intel Xeon).", "Together these used 94 vCPU-minutes."]}}